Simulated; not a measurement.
{"formula": "YbZn2Sb2", "space_group": "P-3m1", "property": "band gap", "method": {"name": "HSE06, without phonons or spin–orbit coupling, but for the values that name the coupling", "program": "dft", "known_error": "In our tests HSE06 closed several narrow gaps, of up to 0.3 eV, and an optical one of 0.75 eV. A zero can also be false where the real crystal has a lower symmetry."}, "notes": ["The remaining notes are on the crystal's structure and ground state.", "r²SCAN binds trivalent Yb too weakly, by about 0.6 eV for each Yb atom beyond its usual error, and divalent YbCl₂ by 0.4, in our tests against measurement."], "caution": "The crystal's structure or ground state is in some doubt; see the notes after the results.", "values": {"band_gap_eV": 0.0, "band_gap_with_spin_orbit_eV": 0.0}, "structure": {"cell": {"a": 4.439, "c": 7.192}, "sites": [["Yb", "1a", 0, 0, 0], ["Zn", "2d", "1/3", "2/3", 0.363], ["Sb", "2d", "1/3", "2/3", 0.7459]], "relaxed_in": "r²SCAN+rVV10", "starting_structure": "a calculated one from the Materials Project"}, "ground_state": {"method": "r²SCAN+rVV10", "program": "dft", "energy_above_hull_meV_per_atom": 0, "band_gap_eV": 0.0, "band_gap_with_spin_orbit_eV": 0.0, "magnetic_order": "none"}, "notes_on_the_results": {"notes": ["The bands touch, cross or nearly do, so any gap is under 0.05 eV.", "The band edges aren't followed once the gap has closed, so how far the bands overlap or have crossed is unknown.", "When HSE06 is made self-consistent with spin–orbit coupling, any gap is still under 0.05 eV.", "The remaining notes are on the crystal's structure and ground state.", "r²SCAN puts ytterbium's filled 4f states too high, which often closes a gap. In that functional the crystal's electrons nearly fill whole bands, so the real one may well be a semiconductor.", "Spin–orbit coupling takes the ground state's density of states at the Fermi level from 0.23 to 1.01 per eV per atom. So large a change may come from a sharp peak, and is then unreliable."]}, "run_times": {"this_property": ["HSE06 single point with band energies (5 atoms, 144 k-points, bands at 3 k-points): 41 s on 16 vCPUs (AMD EPYC).", "HSE06+SOC single point (5 atoms, 144 k-points): 2.2 min on 16 vCPUs (AMD EPYC).", "Together these used 46 vCPU-minutes."]}}